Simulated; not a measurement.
{"formula": "Sc2PtZn3", "space_group": "Fmmm", "property": "Bader charges", "method": {"name": "r²SCAN, with Bader's analysis of the density", "program": "our DFT code", "known_error": "In our tests on over 100 crystals, our DFT code's and VASP's mean charges of an element differed by 0.01 e in the median, and by about 0.3 e at most, in perchlorates, where our DFT code's match a calculation with all the electrons."}, "notes": ["Sites are numbered by element in the order of the structure's list, and are given only where an element's atoms differ by 0.05 e or more.", "A Bader charge is not an oxidation state: in a salt it's usually smaller, and in an alloy it also counts how the atoms share the space.", "Our own script averages the atoms' charges, and gives any maximum of the density on a bond between two like atoms of a non-metal or metalloid to those atoms.", "Electrons between the atoms, as in an electride, count as an atom's unless the density has a maximum there.", "The values leave out spin–orbit coupling."], "values": {"mean_charges_e": {"Sc": 1.58, "Pt": -1.77, "Zn": -0.46}, "charges_of_unlike_sites_e": {"Zn1": -0.37, "Zn2": -0.51}, "mean_basin_volumes_Å3": {"Sc": 11.2, "Pt": 26.4, "Zn": 17.5}}, "structure": {"cell": {"a": 6.167, "b": 8.75, "c": 15.031}, "sites": [["Sc", "8f", 0.25, 0.25, 0.25], ["Sc", "8g", 0.2452, 0, 0], ["Pt", "8i", 0, 0, 0.1644], ["Zn", "8i", 0, 0, 0.3347], ["Zn", "16m", 0, 0.2457, 0.4178]], "relaxed_in": "r²SCAN", "starting_structure": "a calculated one from the Alexandria database"}, "ground_state": {"method": "r²SCAN", "program": "our DFT code", "energy_above_hull_meV_per_atom": 44, "magnetic_order": "none"}, "run_times": {"this_property": ["Our DFT code, r²SCAN single point with Bader charges (12 atoms, 504 k-points): 15 s on 16 vCPUs (AMD EPYC)."]}}